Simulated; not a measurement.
{"material": "amorphous SiO₂/largely crystalline HfO₂ with an oxide layer of 75% Ba and 25% Po", "family": "dipole layers between amorphous silica and largely crystalline hafnia", "design": {"dopant": "Ba", "codopant": "Po", "share": 25}, "added_cations_1e14_per_cm2": {"Ba": 5.44, "Po": 1.81}, "method": "Learned potentials made this structure. NEP89 quenched the two films, and PET-MAD relaxed them, and then, with every mass set to 25 u, melted the middle of the stack at 5000 K, held it at 3200 K for 4.5 ps, cooled it to 1400 K in 9 ps and then to 100 K, and relaxed it. r²SCAN at 500 eV (PAW, Γ point, dipole correction) then relaxed it for up to 12 steps, towards 0.12 eV/Å. Atoms tagged 0 stayed where the potentials put them, and those tagged 2 moved as one body. The undoped stacks' and crystalline oxides' values were calculated beforehand in the DFT code, with the same PAW files. A threshold shift is the vacuum step of a blank, which is the same stack with a layer of HfO₂, less this stack's.", "check_against_measurements": "This method missed its check: for six elements, differences between mean shifts were 0.32 V off, where 0.25 was allowed and predicting no change gives 0.44. That supports a large change's direction, and not its size. The other quantities are unchecked. No measured shift was compared for Ba. No measured shift was compared for Po.", "limits": "There is no silicon channel, gate metal or fixed charge, and the layer was put at the interface by hand. The potentials have no explicit long-range electrostatics. PET-MAD's energies favour large dipoles more than r²SCAN's do, so it probably exaggerates differences between layers. The slab's free faces can set its gap. The melt's height is fixed by an assumed volume for each oxide, which the added thickness mostly repeats.", "note": "This is one small glass. Its step scatters from glass to glass by 0.6 to 1.2 V, depending on the layer, so only the mean of many is a prediction. A state's shares are as the DFT code divides it among the atoms, and another division would give other shares.", "zero_of_the_shifts": "The blank only adds HfO₂ to HfO₂, which should shift nothing, yet its vacuum step lies 0.26 ± 0.05 V from that of the stack with no layer, for an unknown cause. So the zero of these shifts is unsure by about that much, and those from the blank were mostly more negative than the measured ones.", "threshold_shift_of_all_cells_V": {"mean": -1.208, "standard_error": 0.083, "cells": 128, "mean_from_the_stack_with_no_layer": -0.944}, "r2SCAN": {"vacuum_step_hafnia_less_silica_eV": -1.39, "slab_gap_eV": 3.48, "highest_filled_state_shares": {"O": 0.86, "Si": 0.02, "Hf": 0.01, "Ba": 0.02, "Po": 0.1}, "lowest_empty_state_shares": {"O": 0.48, "Si": 0.05, "Hf": 0.0, "Ba": 0.01, "Po": 0.46}, "threshold_shift_V": -0.233, "largest_force_left_eV_per_angstrom": 0.11, "dopants": {"Ba": {"effective_coordination_number": 5.84, "oxygen_bond_angstrom": 2.729, "share_of_its_oxygens_on_Si": 0.6, "share_of_its_oxygens_on_Hf": 0.43}, "Po": {"effective_coordination_number": 3.7, "oxygen_bond_angstrom": 2.112, "share_of_its_oxygens_on_Si": 0.75, "share_of_its_oxygens_on_Hf": 0.0}}, "Si_O_Si_bridges": 41, "oxygens_on_one_Si": 14, "O_O_bonds": 0}, "structure_from_the_learned_potentials": {"cell_angstrom": [10.5, 10.5, 30.0], "elements": "O Si O Si O O O Si Si Si Si O O O O O O O Si O O O O O O O O Si Si O O O Si Si Si Si O O O O O Si O Si Si O O Si O O O Si Si Si O O Si O O O O O O O O O O Si Si O O Si O O O O Hf O Hf O Hf O O O O O O O Hf O O O O Hf O Hf Hf Hf Hf Hf O O O O O O O O Hf Hf O O O O O O O O Hf Hf O O Hf O Hf O O Hf O Hf O Hf O O Hf O Hf O Hf Hf O Hf O O O O Ba O Po Ba Ba O Ba Po O O O Ba O Ba O O", "tags": "111000110111011110001100110111010010110011110001111000000001000001000001122112111111121221121221221122221211112111222112122222222112112122121122111111111111111111", "positions_angstrom": [[8.342, 3.814, 11.593], [2.922, 1.792, 12.561], [6.739, 2.27, 10.121], [8.991, 2.382, 6.567], [5.299, 9.043, 7.466], [9.316, 6.219, 5.481], [10.244, 0.281, 12.004], [9.216, 10.066, 10.96], [4.609, 7.704, 8.049], [1.83, 4.443, 11.64], [6.938, 3.054, 11.489], [2.994, 1.537, 10.949], [9.418, 9.768, 7.828], [1.912, 9.847, 10.258], [6.943, 5.533, 9.842], [3.905, 8.164, 12.731], [4.274, 5.284, 9.787], [3.86, 3.095, 8.354], [1.38, 1.75, 6.926], [6.755, 5.609, 5.474], [2.126, 5.957, 12.074], [4.497, 7.9, 9.669], [10.026, 8.776, 5.48], [5.055, 3.831, 6.215], [5.677, 4.067, 11.552], [7.908, 9.564, 11.651], [8.08, 2.36, 7.921], [4.979, 7.016, 13.375], [9.455, 5.018, 11.633], [8.264, 8.578, 15.656], [10.437, 7.407, 7.679], [6.847, 2.066, 12.759], [5.292, 5.45, 6.147], [2.692, 6.386, 6.498], [2.544, 0.678, 9.627], [8.342, 5.941, 9.107], [5.653, 6.555, 11.937], [9.564, 5.563, 10.086], [0.071, 2.704, 6.839], [8.96, 0.892, 5.862], [2.04, 4.158, 10.043], [0.717, 10.139, 13.135], [8.938, 0.825, 9.929], [6.682, 8.162, 15.812], [9.948, 10.167, 6.33], [8.339, 5.241, 7.666], [8.464, 3.611, 5.648], [7.684, 1.412, 9.138], [5.965, 7.975, 14.304], [1.314, 8.679, 12.735], [1.783, 0.883, 13.342], [4.161, 2.634, 6.832], [5.199, 0.071, 7.981], [8.218, 5.172, 6.047], [0.951, 0.298, 6.328], [2.693, 2.35, 6.16], [10.4, 7.28, 6.048], [2.547, 5.174, 7.591], [3.906, 0.121, 8.959], [10.042, 8.874, 10.146], [8.208, 7.57, 8.948], [5.4, 6.366, 7.514], [3.919, 6.022, 5.464], [6.625, 0.3, 8.689], [1.715, 1.569, 8.489], [2.588, 3.391, 12.652], [4.995, 1.237, 6.855], [9.597, 8.398, 8.678], [3.162, 4.442, 8.919], [3.12, 7.67, 7.392], [1.366, 6.71, 5.646], [5.596, 5.488, 10.719], [2.584, 0.595, 19.247], [1.739, 9.747, 24.532], [1.74, 6.249, 24.536], [10.216, 6.316, 20.811], [4.331, 4.45, 20.364], [1.738, 2.747, 24.532], [4.033, 7.777, 20.366], [10.274, 8.083, 18.851], [4.26, 1.133, 20.3], [1.406, 6.383, 17.139], [3.011, 2.936, 20.11], [5.401, 6.224, 20.868], [0.832, 9.872, 17.023], [4.144, 4.5, 22.523], [8.084, 5.146, 19.02], [9.394, 4.505, 22.522], [2.89, 7.998, 24.108], [7.891, 9.963, 20.559], [0.024, 9.774, 20.853], [9.398, 7.997, 22.523], [2.127, 2.722, 17.212], [2.887, 0.998, 24.105], [6.665, 1.0, 22.719], [9.412, 10.186, 16.401], [0.304, 9.747, 23.003], [5.555, 6.249, 23.007], [1.049, 9.787, 18.969], [9.096, 8.223, 20.457], [9.391, 1.004, 22.52], [1.419, 4.5, 22.718], [9.43, 9.751, 24.471], [9.428, 2.752, 24.472], [2.281, 8.285, 19.55], [9.432, 6.249, 24.478], [5.952, 9.322, 16.702], [8.173, 2.693, 20.024], [1.396, 2.583, 18.965], [9.367, 4.349, 20.336], [6.669, 4.5, 22.717], [0.441, 4.441, 19.038], [0.099, 2.692, 20.936], [7.497, 7.798, 19.389], [4.14, 0.999, 22.522], [6.991, 6.249, 24.535], [4.181, 9.75, 24.48], [9.031, 1.49, 15.995], [6.47, 9.596, 18.771], [8.136, 1.0, 24.104], [4.998, 9.681, 20.753], [4.181, 6.247, 24.476], [8.14, 7.998, 24.107], [1.424, 7.998, 22.716], [2.887, 4.497, 24.106], [6.988, 2.751, 24.534], [6.671, 7.998, 22.718], [5.551, 2.75, 23.006], [6.99, 9.748, 24.533], [9.134, 1.054, 20.427], [2.908, 5.903, 19.964], [5.552, 9.748, 23.007], [5.41, 0.848, 18.71], [7.343, 3.715, 14.983], [0.302, 2.75, 23.003], [5.078, 7.871, 18.729], [8.139, 4.5, 24.106], [1.416, 0.998, 22.716], [1.126, 6.476, 19.015], [0.304, 6.25, 23.007], [5.395, 2.743, 20.917], [6.505, 6.254, 18.546], [4.146, 8.005, 22.525], [4.178, 2.749, 24.475], [4.462, 5.778, 14.247], [4.899, 2.724, 15.95], [3.45, 0.66, 16.299], [4.264, 1.45, 13.362], [5.562, 3.414, 14.166], [7.199, 2.636, 17.488], [5.624, 10.131, 11.713], [5.192, 4.689, 18.569], [9.383, 2.442, 13.808], [2.534, 7.921, 11.129], [6.612, 6.725, 16.628], [8.153, 10.357, 18.011], [10.382, 9.927, 14.483], [10.384, 7.155, 14.67], [9.264, 6.016, 12.82], [3.41, 4.961, 16.557], [0.271, 4.073, 11.915], [10.46, 1.106, 18.89]]}, "structure_after_r2SCAN": {"cell_angstrom": [10.5, 10.5, 30.0], "elements": "O Si O Si O O O Si Si Si Si O O O O O O O Si O O O O O O O O Si Si O O O Si Si Si Si O O O O O Si O Si Si O O Si O O O Si Si Si O O Si O O O O O O O O O O Si Si O O Si O O O O Hf O Hf O Hf O O O O O O O Hf O O O O Hf O Hf Hf Hf Hf Hf O O O O O O O O Hf Hf O O O O O O O O Hf Hf O O Hf O Hf O O Hf O Hf O Hf O O Hf O Hf O Hf Hf O Hf O O O O Ba O Po Ba Ba O Ba Po O O O Ba O Ba O O", "tags": "111000110111011110001100110111010010110011110001111000000001000001000001122112111111121221121221221122221211112111222112122222222112112122121122111111111111111111", "positions_angstrom": [[8.376, 3.783, 11.557], [2.915, 1.789, 12.506], [6.738, 2.267, 10.121], [8.991, 2.382, 6.567], [5.299, 9.043, 7.466], [9.316, 6.219, 5.481], [10.351, 0.4, 11.858], [9.278, 10.1, 10.939], [4.609, 7.704, 8.049], [1.848, 4.444, 11.627], [6.959, 3.05, 11.488], [2.889, 1.564, 10.903], [9.418, 9.768, 7.828], [1.926, 9.814, 10.2], [6.945, 5.52, 9.812], [3.847, 8.209, 12.641], [4.28, 5.276, 9.76], [3.86, 3.095, 8.354], [1.38, 1.75, 6.926], [6.755, 5.609, 5.474], [2.155, 5.963, 12.021], [4.413, 7.893, 9.66], [10.026, 8.776, 5.48], [5.055, 3.831, 6.215], [5.71, 4.085, 11.537], [8.034, 9.577, 11.723], [8.08, 2.36, 7.921], [4.914, 7.043, 13.246], [9.474, 4.999, 11.62], [8.095, 8.736, 15.551], [10.437, 7.407, 7.679], [6.85, 2.087, 12.767], [5.292, 5.45, 6.147], [2.692, 6.386, 6.498], [2.528, 0.666, 9.6], [8.342, 5.941, 9.107], [5.618, 6.598, 11.836], [9.574, 5.563, 10.077], [0.071, 2.704, 6.839], [8.96, 0.892, 5.862], [2.038, 4.157, 10.031], [0.639, 10.28, 13.124], [8.931, 0.81, 9.886], [6.561, 8.177, 15.601], [9.948, 10.167, 6.33], [8.339, 5.241, 7.666], [8.464, 3.611, 5.648], [7.675, 1.417, 9.133], [5.934, 8.047, 14.067], [1.25, 8.8, 12.8], [1.77, 0.964, 13.368], [4.161, 2.634, 6.832], [5.199, 0.071, 7.981], [8.218, 5.172, 6.047], [0.951, 0.298, 6.328], [2.693, 2.35, 6.16], [10.4, 7.28, 6.048], [2.547, 5.174, 7.591], [3.906, 0.121, 8.959], [10.069, 8.868, 10.137], [8.208, 7.57, 8.948], [5.4, 6.366, 7.514], [3.919, 6.022, 5.464], [6.625, 0.3, 8.689], [1.715, 1.569, 8.489], [2.65, 3.411, 12.637], [4.995, 1.237, 6.855], [9.597, 8.398, 8.678], [3.162, 4.442, 8.919], [3.12, 7.67, 7.392], [1.366, 6.71, 5.646], [5.599, 5.479, 10.676], [2.152, 0.343, 18.87], [1.285, 9.444, 24.093], [1.286, 5.946, 24.097], [9.811, 6.016, 20.393], [3.939, 4.183, 19.897], [1.283, 2.444, 24.093], [3.643, 7.464, 19.948], [9.876, 7.784, 18.432], [3.795, 0.891, 19.913], [1.011, 6.136, 16.755], [2.608, 2.688, 19.604], [4.993, 5.936, 20.442], [0.609, 9.495, 16.664], [3.69, 4.196, 22.084], [7.645, 4.877, 18.685], [8.939, 4.202, 22.082], [2.435, 7.695, 23.669], [7.434, 9.612, 20.318], [-0.415, 9.497, 20.403], [8.943, 7.694, 22.084], [1.67, 2.45, 16.757], [2.432, 0.694, 23.666], [6.21, 0.697, 22.28], [9.194, 10.304, 16.365], [-0.151, 9.444, 22.564], [5.1, 5.946, 22.568], [0.731, 9.447, 18.6], [8.698, 7.911, 20.041], [8.936, 0.701, 22.081], [0.965, 4.196, 22.279], [8.976, 9.448, 24.032], [8.974, 2.448, 24.033], [1.872, 7.951, 19.217], [8.978, 5.946, 24.039], [5.705, 9.237, 16.482], [7.746, 2.399, 19.733], [0.963, 2.281, 18.516], [8.956, 4.029, 19.934], [6.214, 4.197, 22.278], [0.012, 4.144, 18.602], [-0.304, 2.337, 20.447], [7.104, 7.566, 18.967], [3.686, 0.696, 22.083], [6.537, 5.946, 24.096], [3.727, 9.447, 24.041], [8.698, 1.569, 15.971], [6.047, 9.387, 18.571], [7.681, 0.696, 23.665], [4.596, 9.396, 20.325], [3.727, 5.943, 24.037], [7.686, 7.695, 23.668], [0.97, 7.695, 22.277], [2.432, 4.194, 23.667], [6.533, 2.448, 24.094], [6.217, 7.694, 22.279], [5.096, 2.447, 22.567], [6.536, 9.444, 24.094], [8.662, 0.687, 19.902], [2.503, 5.602, 19.532], [5.098, 9.445, 22.568], [4.941, 0.608, 18.346], [7.141, 3.803, 14.988], [-0.153, 2.446, 22.564], [4.684, 7.618, 18.315], [7.684, 4.196, 23.667], [0.961, 0.695, 22.277], [0.708, 6.16, 18.631], [-0.151, 5.947, 22.568], [4.962, 2.477, 20.478], [6.142, 6.043, 18.094], [3.692, 7.701, 22.086], [3.723, 2.445, 24.036], [4.388, 5.826, 14.124], [4.598, 2.636, 15.689], [3.259, 0.46, 15.959], [4.281, 1.348, 13.187], [5.468, 3.42, 14.05], [6.698, 2.481, 17.317], [5.71, 10.065, 11.685], [4.779, 4.51, 18.1], [9.331, 2.57, 13.905], [2.447, 7.959, 11.138], [6.519, 6.686, 16.278], [7.771, 10.366, 17.984], [10.157, 10.255, 14.38], [10.208, 7.347, 14.674], [9.259, 5.986, 12.808], [2.942, 4.686, 16.092], [0.299, 4.07, 11.912], [10.068, 0.736, 18.324]]}, "run_times": ["melt and quench of 2 cells with the learned potential PET-MAD, 64 runs (162 atoms): 1,970 to 12,846 s each on 4 vCPUs (AMD EPYC, Intel Xeon).", "r²SCAN relaxation, 128 runs (162 atoms): 371 to 2,532 s each on 16 vCPUs (AMD EPYC, Intel Xeon).", "HSE06 single point, 4 runs (162 atoms): 584 to 1,464 s each on 16 vCPUs (AMD EPYC, Intel Xeon)."]}